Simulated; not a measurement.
{"formula": "Sr3CaMn2O8", "space_group": "P4mm", "property": "piezoelectric response", "method": {"name": "r²SCAN+U (U = 1.7 eV on Mn), from the Berry phases and stresses of strained cells, the Born charges and the vibrations at Γ, at 0 K, with those charges from Berry phases, and with the electronic permittivity in HSE06, in its magnetic order and averaged over that order's domains", "program": "dft", "known_error": "In our tests of r²SCAN on three crystals like wurtzite, d₃₃ was 2 to 20% from the measured one, and a soft crystal's coefficients, or those whose electrons' and atoms' parts largely cancel, can be much further off; none of those tests was on a magnet."}, "notes": ["Perturbation theory here doesn't take r²SCAN with spin, so the electronic permittivity, on which k² and g rest in part, is HSE06's. In our tests HSE06's electronic permittivity was 5% below the measured one in MnO, and 7 to 25% below PBEsol+U's in four oxides.", "The coefficients are the independent ones of one structural domain, in Voigt's notation, with x along a and y in the plane of a and b. e is for a held strain, and d for a free crystal. Both change sign in the inverted crystal.", "The remaining notes are on the crystal's structure and ground state.", "In our tests on oxides, the gap in r²SCAN with a U missed measured ones by 0.5 eV on average, and was about as often too wide as too narrow.", "r²SCAN+U can choose the wrong magnetic order, or give one to a crystal that really has none."], "structure": {"cell": {"a": 3.765, "c": 12.336}, "sites": [["Sr", "1a", 0, 0, 0], ["Sr", "1a", 0, 0, 0.292], ["Sr", "1b", 0.5, 0.5, 0.5061], ["Ca", "1b", 0.5, 0.5, 0.7916], ["Mn", "1a", 0, 0, 0.6535], ["Mn", "1b", 0.5, 0.5, 0.1448], ["O", "1a", 0, 0, 0.4952], ["O", "1a", 0, 0, 0.8066], ["O", "1b", 0.5, 0.5, 0.3029], ["O", "1b", 0.5, 0.5, 0.9855], ["O", "2c", 0.5, 0, 0.1457], ["O", "2c", 0.5, 0, 0.6557]], "relaxed_in": "r²SCAN+U (U = 1.7 eV on Mn)", "starting_structure": "a calculated one from the Materials Project"}, "values": {"largest_longitudinal_e_C_per_m2": 0.25, "largest_longitudinal_d_pC_per_N": 1.5, "largest_shear_d_pC_per_N": 4.1, "size_of_hydrostatic_d_pC_per_N": 0.8, "largest_longitudinal_g_mV_m_per_N": 7.9, "largest_thickness_coupling_k2_percent": 0.2, "largest_shear_thickness_coupling_k2_percent": 0.5, "largest_clamped_film_e31f_C_per_m2": 0.41, "largest_harvesting_figure_GPa": 0.82, "e_C_per_m2": {"e15": 0.3, "e31": -0.04, "e33": -0.25}, "d_pC_per_N": {"d15": 4.1, "d31": 0.1, "d33": -1.0}, "elastic_constants_GPa": {"C11": 277, "C12": 76.7, "C13": 78.6, "C33": 259, "C44": 74.2, "C66": 99.0}}, "ground_state": {"method": "r²SCAN+U", "program": "dft", "energy_above_hull_meV_per_atom": 14, "magnetic_order": "antiferromagnetic"}, "notes_on_the_results": {"notes": ["The longitudinal e is largest in size along c, at −0.25 C/m². Of that, −0.01 comes from the electrons with the atoms held, and −0.24 from the atoms' shifts, to which the vibration at 255 cm⁻¹ (79% Ca and 11% Sr, by kinetic energy) gives −0.14.", "A plate's most nearly longitudinal thickness vibration has a coupling k² of up to 0.2%, with the plate's normal along c. Along it, the static permittivity with the cell held is 15.0, and the stiffness against stretching is 259 GPa. A shear thickness vibration's k² is up to 0.5%, with the normal along any direction normal to c. Its motion is along (x, y, z) = (0.00, 0.00, 1.00) if the normal lies along x, with an e of 0.30 C/m² in size and a stiffness at zero field of 74.2 GPa. The static permittivity along that normal is 26.6.", "In a film that its substrate holds in the plane, the transverse coefficient e₃₁,f, which is the charge on its faces for a stretch in the plane, is up to 0.41 C/m² in size, with the film's normal along any direction 57° from c. With that normal, e₃₁,f is −0.41 C/m² for a stretch along (x, y, z) = (−0.55, 0.00, 0.84) if the normal lies between x and z, against −0.08 for one across that. Of the −0.41, +0.03 comes from the electrons with the atoms held, and −0.44 from the atoms' shifts, to which the vibration at 160 cm⁻¹ (42% Sr, 35% O and 17% Mn, by kinetic energy) gives −0.45. The harvesting figure e₃₁,f²/ε is up to 0.82 GPa, with the normal along any direction 54° from c, where e₃₁,f is 0.40 C/m² in size and the film's relative permittivity is 22.6.", "In size, the largest longitudinal d is 1.5 pC/N, along any direction 59° from c. The largest voltage coefficient g of a plate with electrodes on its faces, which is d over the free crystal's permittivity, both along its normal, is 7.9 mV m/N, along c. The largest shear coefficient of any cut is 4.1 pC/N in size, with the field along any direction normal to c, and the shear in a plane that contains the field. The hydrostatic coefficient, which is the polarisation that an equal pressure on all sides gives, is 0.8 pC/N in size. For a field along the polar axis, in whichever sense gives the larger result, the least of the three principal strain coefficients is −0.1 pC/N. That is no further from zero than its error of 0.8 pC/N, so its sign isn't settled.", "For comparison, the crystal was relaxed again and calculated wholly in PBEsol, with a U of 3.9 eV on Mn. Its volume there is 1.3% smaller. Its gap on the k-mesh is then 0.93 eV. That gives a largest longitudinal e of 0.23 C/m² and d of 1.8 pC/N. That relaxation, and any run in PBEsol with phonons or Berry phases, count in this record's times, but not in its values."]}, "run_times": {"this_property": ["r²SCAN+U finite-difference Γ-point phonons with their ground state (28 atoms, 64 k-points, spin-polarised): 13 min on 16 vCPUs (Intel Xeon).", "r²SCAN+U single point with Berry-phase polarisation, 44 runs (28 atoms, 147 k-points, spin-polarised): 11 s to 1.8 min each on 16 vCPUs, summing to 32 min.", "HSE06 single point (28 atoms, 32 k-points, spin-polarised): 41 s on 16 vCPUs (AMD EPYC).", "HSE06 DFPT permittivity and Born charges with their ground state (28 atoms, 32 k-points, spin-polarised): 31 min on 32 vCPUs (AMD EPYC).", "PBEsol+U single point (28 atoms, 32 k-points, spin-polarised): 25 s on 4 vCPUs (AMD EPYC).", "PBEsol+U single point, 2 runs (28 atoms, spin-polarised): 19 s (100 k-points) and 22 s (128 k-points) on 16 vCPUs (AMD EPYC).", "PBEsol+U relaxation (28 atoms, 64 k-points, spin-polarised, 6 steps): 34 s on 16 vCPUs (AMD EPYC).", "PBEsol+U single point with band energies, 2 runs (28 atoms, 100 k-points, spin-polarised): 19 s (bands at 5 k-points) and 66 s (bands at 94 k-points) on 16 vCPUs (AMD EPYC).", "PBEsol+U DFPT Γ-point phonons, permittivity and Born charges with their ground state (28 atoms, 64 k-points, further k-points of its own for the field's response, spin-polarised): 2.2 min on 16 vCPUs (AMD EPYC).", "PBEsol+U single point with Berry-phase polarisation, 7 runs (28 atoms, 324 k-points, spin-polarised): 24 to 86 s each on 16 vCPUs, summing to 4.7 min.", "Together these used 31 vCPU-hours."]}}